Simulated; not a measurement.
{"formula": "La6GaSn2", "space_group": "P-62m", "property": "magnetic moments under pressure", "method": {"name": "r²SCAN, from cells of slightly less and more volume with the shape and atoms relaxed, at 0 K", "program": "dft", "known_error": "In our tests of r²SCAN on three strongly magnetic metals, the net moment's fall with pressure was within 12% of the measured one in two of them, but three times too small in YFe₂, and in 29 crystals whose d ln m/d ln V was 1 or more, another meta-GGA found no magnetic order in half, and typically differed by a factor of two in the rest."}, "notes": ["The values leave out spin–orbit coupling.", "The remaining notes are on the crystal's structure and ground state.", "r²SCAN can give a metal moments that are too large, or that the real one lacks, and can choose the wrong order."], "structure": {"cell": {"a": 8.704, "c": 4.603}, "sites": [["La", "3f", 0.4133, 0, 0], ["La", "3g", 0.7538, 0, 0.5], ["Ga", "1a", 0, 0, 0], ["Sn", "2d", "1/3", "2/3", 0.5]], "relaxed_in": "r²SCAN", "starting_structure": "a calculated one from the Alexandria database"}, "values": {"log_moment_slope_with_log_volume": 0.28, "hydrostatic_bulk_modulus_GPa": 44.6}, "ground_state": {"method": "r²SCAN", "program": "dft", "energy_above_hull_meV_per_atom": 0, "magnetic_order": "ferromagnetic"}, "notes_on_the_results": {"notes": ["With 2% less and more volume (steps of 0.02 in ln V), and the shape and atoms relaxed, in the same magnetic order, the pressure changes by +0.92 and −0.86 GPa, which is a bulk modulus of 44.6 GPa. Each 1% of volume changes a by 0.34% and c by 0.32%.", "The integral of the spin density's size, which is 0.63 μB per atom, changes by −0.56% when squeezed and by +0.56% when stretched, so d ln m/d ln V is 0.28. The net moment changes by −0.006 and +0.006 μB per formula unit.", "The remaining notes are on the crystal's structure and ground state.", "The crystal's relaxation began in space group Amm2 with 9 atoms in the primitive cell, and ended within 0.03 Å of the higher symmetry of space group P-62m."]}, "run_times": {"this_property": ["r²SCAN relaxation in a fixed cell, 8 runs (9 atoms, 288 k-points, spin-polarised): from 48 s (1 step) to 93 s (4 steps) on 16 vCPUs (AMD EPYC), summing to 9.4 min."]}}